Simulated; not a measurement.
{"formula": "Y8C3Te2", "space_group": "C2/m", "property": "relaxed structure and formation energy", "method": {"name": "r²SCAN", "program": "dft", "known_error": "On alloys and other crystals with few anions or none in our tests, it missed measured formation enthalpies by 0.05 eV per atom and volumes by 1.5% on average. Its competing phases and elements may have used any of our builds. Put on one zero, their energies agreed within 0.13 meV per atom in nine of ten, but about one magnetic run in fifty ended in another state."}, "notes": ["A learned potential took the relaxation's first steps, and DFT finished it. No distortion of lower symmetry was looked for, except any that an order of spins or orbitals brings, so the crystal may be unstable against one.", "The values with spin–orbit coupling rest on a further run, with no atom moved and the spins started along c. All the others leave it out.", "The hull is built from a list of measured and predicted phases of these elements, in the same method. Most of those were relaxed by a learned potential and then loosely by DFT, which in a few left the potential's cell as it was.", "In our tests the cohesive energies of 22 transition metals missed by 0.4 eV per atom on average, and a compound carries its elements' errors in proportion.", "The states at the Fermi level are averaged over about 0.1 eV.", "A label such as Y1 counts that element's sites, in the structure's order.", "The formation energy is relative to hcp Y (ferromagnetic in r²SCAN, unlike the real metal; the moments lower that metal by about 40 meV per Y atom), graphite and trigonal Te.", "Our list of phases has no other structure of this formula, so none was compared."], "caution": "Some of these results are doubtful; see the notes after them.", "structure": {"cell": {"a": 14.607, "b": 7.579, "c": 6.433, "beta": 108.29}, "sites": [["Y", "4i", 0.0949, 0, 0.7393], ["Y", "4i", 0.4026, 0, 0.2769], ["Y", "8j", 0.0939, 0.2363, 0.2375], ["C", "2a", 0, 0, 0], ["C", "4h", 0, 0.2549, 0.5], ["Te", "4i", 0.2522, 0, 0.5178]], "relaxed_in": "r²SCAN", "before_relaxation": {"source": "a calculated one from the Alexandria database", "space_group": "C2/m", "cell": {"a": 14.685, "b": 7.569, "c": 6.425, "beta": 108.22}, "sites": [["Y", "4i", 0.095, 0, 0.7395], ["Y", "4i", 0.4029, 0, 0.277], ["Y", "8j", 0.0935, 0.2372, 0.2379], ["C", "2a", 0, 0, 0], ["C", "4h", 0, 0.2547, 0.5], ["Te", "4i", 0.2517, 0, 0.5162]]}}, "values": {"formation_energy_eV_per_atom": -0.705, "energy_above_hull_meV_per_atom": 88, "cohesive_energy_eV_per_atom": 5.35, "band_gap_eV": 0.0, "states_at_fermi_level_per_eV_per_atom": 0.56, "unenhanced_sommerfeld_coefficient_mJ_per_K2_per_mol_of_atoms": 1.32, "density_g_per_cm3": 4.92, "volume_Å3_per_atom": 26.01, "magnetic_order": "ferromagnetic", "kind_of_order_is_decided_in_this_method": false, "net_moment_μB_per_formula_unit": 2.69, "formation_energy_with_spin_orbit_eV_per_atom": -0.702, "band_gap_with_spin_orbit_eV": 0.0, "states_at_fermi_level_with_spin_orbit_per_eV_per_atom": 0.57, "dimensions_of_bonding": 3, "is_polar": false, "nearest_neighbours_Å": {"Y–C": 2.47, "Y–Te": 3.03}, "neighbours": {"Y1": "3 C (1 at 2.49 and 2 at 2.59 Å), 1 Te at 3.06 Å and 9 Y at 3.33 to 3.79 Å", "Y2": "2 C at 2.50 Å (96° apart), 1 Te at 3.06 Å and 9 Y at 3.35 to 3.88 Å", "Y3": "2 C at 2.47 and 2.49 Å (98° apart), 2 Te at 3.03 and 3.05 Å and 7 Y at 3.33 to 3.70 Å", "C1": "6 Y (4 at 2.47 and 2 at 2.49 Å)", "C2": "6 Y (2 at 2.49, 2 at 2.50 and 2 at 2.59 Å)", "Te": "6 Y (2 at 3.03, 2 at 3.05 and 2 at 3.06 Å)"}, "lowest_mixture_of_other_formulas": [{"formula": "Y3CTe", "space_group": "Cmcm", "share_of_atoms": 0.769, "formation_energy_eV_per_atom": -0.905, "structure_is_by_analogy": true}, {"formula": "Y2C", "space_group": "R-3m", "share_of_atoms": 0.231, "formation_energy_eV_per_atom": -0.418, "structure_is_from": "the Materials Project"}], "energy_above_that_mixture_meV_per_atom": 88}, "notes_on_the_results": {"notes": ["Through its 3 C and 1 Te, Y1 shares edges with 5 Y, and corners with 10 Y (Y–C/Te–Y 96 to 180°). Through its 2 C and 1 Te, Y2 shares edges with 3 Y, and corners with 9 Y (Y–C/Te–Y 89 to 178°). Through its 2 C and 2 Te, Y3 shares edges with 5 Y, and corners with 10 Y (Y–C/Te–Y 82 to 180°).", "The magnetic order is undecided, since a rougher run with opposed spins, which are slight within the atomic spheres, ended near or below parallel spins and wasn't followed up. DFT often gives a metal weak moments that the real one lacks, so this one's may not be real."]}, "run_times": {"relaxation_and_ground_state": ["The learned potential PET-MAD, first guess at the structure, which DFT may not use (13 atoms): 13 s on 4 vCPUs (Intel Xeon).", "r²SCAN single point (13 atoms, 30 k-points, spin-polarised): 28 s on 4 vCPUs (Intel Xeon).", "r²SCAN single point, 11 runs (13 atoms): from 7 s (147 k-points, light settings) to 43 s (147 k-points, spin-polarised, light settings) on 16 vCPUs, summing to 3.8 min.", "r²SCAN relaxation, 2 runs (13 atoms, 120 k-points, 5 steps): 17 s and 33 s (spin-polarised) on 16 vCPUs (Intel Xeon).", "r²SCAN single point with band energies (13 atoms, 270 k-points, bands at 220 k-points, spin-polarised): 1.9 min on 16 vCPUs (Intel Xeon).", "r²SCAN single point with density of states (13 atoms, 60 k-points, 480-point k-mesh for the density of states, spin-polarised): 42 s on 16 vCPUs (Intel Xeon).", "r²SCAN+SOC single point with density of states (13 atoms, 60 k-points, 480-point k-mesh for the density of states): 1.7 min on 16 vCPUs (Intel Xeon).", "Together these used 2.4 vCPU-hours."]}}